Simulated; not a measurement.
{"fragment": "CH3Br", "formula": "CH3Br", "face": "W(110)", "about": "Part of a network of reactions for the thermal atomic layer deposition of W on itself. The slab was cut from the crystal at rev-vdW-DF2's lattice (a = 3.172 Å), and is 6.7 Å thick, with its lowest 50% of atoms held. In rev-vdW-DF2's tests of this slab with Cl, CO and an adatom, a finer k-mesh than the energies' moved an energy of adsorption by up to 0.04 eV (2.1%), a wider cell (where the site was the same) by 0.010 eV (0.5%), and more held layers by 0.02 eV (0.8%), where the percentages are of those energies' mean size.", "method": "Plane-wave PAW DFT. rev-vdW-DF2 made the structures and vibrations, from starts that learned potentials proposed, and r²SCAN+rVV10, optB88-vdW and RPBE are single points on those structures. optB88-vdW is close kin to rev-vdW-DF2, so their agreement shows little, and RPBE has no dispersion, so it binds large fragments too weakly. A star marks what is adsorbed. Each fragment is alone in its cell on a clean face, where a film that grows is crowded and rough. Energies are electronic, with no zero-point energy unless they say so. The slab is W64, with its lowest 32 atoms held, in a cell of 1.14 nm² by 25 Å, with a dipole correction. Its k-mesh is 3×3 for structures and 3×3 for energies, which are extrapolated from a Gaussian smearing of 0.2 eV. Each energy had a search for lower electronic states. rev-vdW-DF2's also tested for a magnet, and the other methods have spin only where it found one. Free molecules and solids were relaxed in rev-vdW-DF2 too, in cells and meshes of their own, and each method has one cutoff for them and the slab. Atoms count as bonded within 1.22 times the sum of their covalent radii plus 0.1 Å, and hollows of different stacking aren't told apart. Wavenumbers are with the slab held still, so by the reduced mass the stretch of a bond to one of its atoms is too low, by up to about half where that atom is much the lighter.", "search": "The learned potential PET-MAD relaxed 40 starts, which were made by docking it at random sites. It then tried 16 changes to the lowest. Another learned potential relaxed 96 more starts. DFT relaxed 2 of the proposed structures.", "known_errors": ["Against 9 binding energies of H, O and small molecules on Ru, Rh and Ir, derived from measurements, the mean absolute error was 0.33 eV (29% of the mean size) in rev-vdW-DF2, 0.49 (43%) in r²SCAN+rVV10, 0.33 (29%) in optB88-vdW and 0.29 (25%) in RPBE. In rev-vdW-DF2, all of them were too strong. RPBE's error is mostly that of NH₃ and two alkanes, which it binds too weakly or not at all. In rev-vdW-DF2, 7 differences between them of over 0.2 eV (0.61 on average) were 25% off, and 100% had the right sign. So rev-vdW-DF2 missed our pass mark (0.2 eV and 25%, with differences under 50% off and 85% right in sign). Trends between faces are barely tested. No measured case had a halogen, a precursor or a large ligand, or was on Mo or a compound.", "A random 75 early fragments were searched again, about three times as hard and from another seed. In rev-vdW-DF2 that found a state over 0.1 eV lower (3% of a mean formation energy) in 6 of them, by at most 0.8 eV. The larger ones among them had had about 50 to 65 starts on PET-MAD, where later ones have 112."], "adsorption_energy_eV": {"reaction": "CH3Br(g) → CH3Br*", "rev-vdW-DF2": -0.86, "r²SCAN+rVV10": -1.0, "optB88-vdW": -0.84, "RPBE": -0.18, "range": "0.82 eV, 114% of their mean size (0.16 eV without RPBE)", "signs": "agree"}, "formation_energy_eV": {"reaction": "CH4(g) + HBr(g) → CH3Br* + H2(g)", "rev-vdW-DF2": -0.1, "r²SCAN+rVV10": -0.16, "optB88-vdW": -0.11, "RPBE": 0.66, "range": "0.82 eV, 318% of their mean size (0.06 eV without RPBE)", "signs": "differ, but only by RPBE's"}, "desorption": {"about": "Whole, by detailed balance with an ideal gas, assuming that every collision sticks with no barrier, on 15 sites a nm². It may react sooner. The adsorbate's atoms vibrate harmonically on a rigid slab, with imaginary modes and those under 50 cm⁻¹ raised to that, which understates the entropy of what is loosely bound.", "°C": [200, 300, 400], "rev-vdW-DF2_zero_point_change_on_adsorbing_eV": -0.0, "free_energy_of_adsorption_at_10_Pa_eV": {"rev-vdW-DF2": [0.26, 0.48, 0.7], "r²SCAN+rVV10": [0.11, 0.33, 0.55], "optB88-vdW": [0.28, 0.5, 0.72]}, "log10_rate_constant_per_s": {"rev-vdW-DF2": [6.6, 8.1, 9.1], "r²SCAN+rVV10": [5.1, 6.8, 8.0], "optB88-vdW": [6.9, 8.2, 9.2], "range": [1.8, 1.4, 1.2]}, "unbound_at_this_structure_or_too_weakly_bound_for_a_rate_in": ["RPBE"]}, "in_rev-vdW-DF2": {"bonded": "Br to 2 W", "bonds_to_the_slab_Å": {"Br5–W(s)": [2.7, 2.74]}, "own_bonds_Å": {"C1–H2": 1.09, "C1–H3": 1.09, "C1–H4": 1.1, "C1–Br5": 2.07}, "bader_charge_e": -0.1, "bader_charges_e": {"C1": -0.07, "H2": 0.06, "H3": 0.06, "H4": 0.06, "Br5": -0.2}, "work_function_eV": {"clean": 5.02, "with_it": 4.25}, "d_band_centre_of_the_bonded_atoms_when_clean_eV": 0.0, "largest_move_of_a_slab_atom_Å": 0.06, "wavenumbers_cm-1": "55 59 91 107 116 143 383 833 838 1176 1384 1391 2956 3084 3117", "structure_Å": "C1 0.00 0.00 3.56; H2 -0.21 1.03 3.85; H3 -0.01 -0.71 4.40; H4 0.88 -0.10 2.92; Br5 -1.59 -0.55 2.36; W(s) -0.84 -1.81 0.04; W(s) -1.81 0.82 0.04"}, "run_times": ["a search for a fragment's poses with the learned potential PET-MAD (69 atoms): 106 s on 16 vCPUs (AMD EPYC).", "relaxations with a learned potential, and not DFT (69 atoms): 8 s on one shared H100.", "rev-vdW-DF2 relaxation of a slab, 3 runs (64 to 69 atoms): 78 to 601 s each on 16 vCPUs (AMD EPYC, Intel Xeon).", "rev-vdW-DF2 single point on a slab, with a search for lower electronic states, 3 runs (64 to 69 atoms): 122 to 322 s each on 16 vCPUs (AMD EPYC, Intel Xeon).", "r²SCAN+rVV10 single point on a slab, with a search for lower electronic states, 2 runs (64 to 69 atoms): 151 to 554 s each on 16 vCPUs (AMD EPYC, Intel Xeon).", "optB88-vdW single point on a slab, with a search for lower electronic states, 2 runs (64 to 69 atoms): 45 to 66 s each on 16 vCPUs (AMD EPYC).", "RPBE single point on a slab, with a search for lower electronic states, 2 runs (64 to 69 atoms): 29 to 170 s each on 16 vCPUs (AMD EPYC, Intel Xeon).", "rev-vdW-DF2 force constants of an adsorbate by finite differences in the DFT code (69 atoms): 2,852 s on 16 vCPUs (Intel Xeon)."]}